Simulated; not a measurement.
{"formula": "CsAg5Te3", "space_group": "P4_2/mnm", "property": "relaxed structure and ground state", "method": {"name": "vdW-DF3-opt2", "program": "VASP 6.6.1", "in_general": "The crystal is relaxed with density functional theory in VASP, a plane-wave PAW code, using vdW-DF3-opt2, a nonlocal van der Waals functional, with spin. DFT starts from a learned potential's guess (PET-MAD or PET-OMat) where that lies near the starting structure, and from the starting structure too where the guess goes far. A few collinear magnetic orders are tried wherever a moment survives, and the relaxation keeps the starting symmetry unless such an order lowers it. All this is at 0 K, for perfectly ordered crystals, without zero-point energy, spin–orbit coupling or a Hubbard U. VASP gives the energies, forces and stresses, and our own optimiser moves the atoms and the cell, with the stress corrected for the finite cutoff."}, "structure": {"cell": {"a": 14.594, "c": 4.548}, "sites": [["Cs", "4f", 0.1128, 0.1128, 0], ["Ag", "4g", 0.1781, 0.8219, 0], ["Ag", "8i", 0.0149, 0.3979, 0], ["Ag", "8i", 0.2123, 0.4163, 0], ["Te", "4f", 0.4023, 0.4023, 0], ["Te", "8i", 0.1773, 0.6165, 0]], "relaxed_in": "vdW-DF3-opt2", "starting_structure": "a measured one from the Crystallography Open Database", "before_relaxation": {"space_group": "P4_2/mnm", "cell": {"a": 14.672, "c": 4.601}, "sites": [["Cs", "4f", 0.1133, 0.1133, 0], ["Ag", "4g", 0.1762, 0.8238, 0], ["Ag", "8i", 0.0177, 0.3955, 0], ["Ag", "8i", 0.2142, 0.4184, 0], ["Te", "4f", 0.4003, 0.4003, 0], ["Te", "8i", 0.1721, 0.6154, 0]]}}, "values": {"volume_Å3_per_atom": 26.9, "density_g_per_cm3": 7.24, "formation_energy_eV_per_atom": -0.27, "band_gap_eV": 0.0, "magnetic_order": "none"}, "measured": ["Measured at an unlisted temperature: a = 14.672 Å and c = 4.601 Å (Li et al., Journal of Alloys and Compounds, 1995; COD 1509919). The relaxed volume is 2.2% smaller. In the measured cell, the relaxed fractional coordinates put every atom within 0.08 Å of its measured place."], "notes_on_the_results": {"notes": ["Relaxed CsAg₅Te₃: space group P4_2/mnm, 36 atoms in the primitive cell, 26.90 Å³ per atom, 7.24 g/cm³", "Neighbours: Cs has 8 Te (4 at 3.82 and 4 at 3.83 Å) [CsTe₈ cube]. Ag1 has 4 Te (2 at 2.81 and 2 at 3.00 Å) and 4 Ag at 3.10 Å [AgTe₄ tetrahedron, angles 90 to 115°]. Ag2 has 3 Te (1 at 2.81 and 2 at 2.93 Å) and 8 Ag at 2.89 to 3.14 Å. Ag3 has 4 Te (1 at 2.78, 1 at 2.97 and 2 at 3.00 Å) and 5 Ag (1 at 2.89, 2 at 3.10 and 2 at 3.14 Å) [AgTe₄ tetrahedron, angles 99 to 116°]. Te1 has 4 Ag (2 at 2.78 and 2 at 2.81 Å) and 4 Cs at 3.83 Å [TeAg₄Cs₄ square antiprism]. Te2 has 7 Ag at 2.81 to 3.00 Å and 2 Cs at 3.82 Å.", "Formation energy: −0.270 eV per atom, from bcc Cs (space group Im-3m), fcc Ag (space group Fm-3m) and trigonal Te (space group P3_121).", "Magnetism: no moments. No lower state came from starting with parallel spins.", "Band gap (vdW-DF3-opt2): none, or under 0.05 eV, as the valence and conduction bands touch or nearly do. They are at most 0.01 eV apart, and the search goes no further. The density of states at the Fermi level, averaged over about 0.1 eV, is 0.04 per eV per atom."]}, "run_times": {"this_calculation": ["The learned potential PET-MAD, first guess at the structure, which DFT may not use (36 atoms): 12 s on 4 vCPUs (AMD EPYC).", "VASP, vdW-DF3-opt2 single point, 4 runs (36 atoms): from 7.7 min (6 k-points, spin-polarised, light settings) to 18 min (81 k-points) on 32 vCPUs (AMD EPYC), summing to 47 min.", "The learned potential PET-OMat, finite-difference Hessian to precondition DFT's relaxation, 2 runs (36 atoms): 8 to 10 s each on 4 vCPUs (Intel Xeon).", "VASP, vdW-DF3-opt2 relaxation, 2 runs (36 atoms): 31 min (12 k-points, 4 steps) and 36 min (20 k-points, 3 steps) on 32 vCPUs (AMD EPYC).", "VASP, vdW-DF3-opt2 single point with band energies (36 atoms, 81 k-points, bands at 142 k-points): 88 min on 32 vCPUs (AMD EPYC).", "Together these used 108 vCPU-hours."]}}